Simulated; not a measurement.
{"material": "Hf0.5Zr0.5O2 with Ba on 3.12% of the cation sites and compensating vacancies on 1.56% of the O sites, as a (001) film at -1% biaxial strain", "series": ["Hf0.5Zr0.5O2 with 1 X on cation sites and 1 anion vacancy, in a cell of 32 formula units, as a (001) film at -1% strain: the element X changes", "Hf0.5Zr0.5O2 with 1 Ba on cation sites and 1 anion vacancy, in a cell of 32 formula units, as a (001) film: the strain changes", "Fluorite oxides with 1 Ba on cation sites and 1 anion vacancy, in a cell of 32 formula units, as a (001) film at -1% strain: the host changes"], "method": "Plane-wave PAW DFT in our DFT code, with static nuclei, in a neutral periodic cell of 32 formula units, Zr16Hf15BaO63. Structures were searched with the learned potential PET-MAD, which also proposed the steps, and relaxed on r²SCAN+rVV10's forces at the k-point (¼, ¼, ¼). Values in r²SCAN, PBEsol and LDA are each relaxed again in that functional, on its own lattice, and HSE06's are single points on the r²SCAN+rVV10 structures. Energies, gaps and charges are taken on four k-points that include Γ, after a search for lower electronic states, which also tries spin in the main method, and in the others if the gap is narrow. A gap is between the last filled and the first empty level there, a defect's included. The smooth cutoff is centred at 570 eV, or 510 eV in HSE06. The film is a bulk cell with no surfaces, whose plane is held at this strain from the same composition's stress-free polar phase (positive is tensile). It can stretch and shear out of that plane. The polar phase's long axis is a, its polar and spacer layers alternate along b, and its polar axis is c. Space groups are those of the pure oxides. Each phase was tested for a plateau by relaxing its atoms further, towards 0.001 eV/Å, and then its cell if they moved, and any fall of over 0.5 meV per formula unit was kept. The cations are in one fixed quasi-random arrangement. Coordinations are Hoppe's effective ones, with their weighted bond lengths. PET-MAD tried each compensating vacancy or guest anion on each site in turn, separately in each stress-free phase. The search for the tetragonal phase leans against forms in which Hf and Zr lose their eighth bond, and of two searches for a sevenfold phase, one that keeps it whole is preferred to one that half collapses. Each rival phase is clamped to the same plane, in the lowest of the orientations that fit it best. The polar phase has the film's named orientation, and is listed again in its own lowest one, which is the fair match for its rivals. Lattices are in the first one's axes. The orientations that are tried follow the pure phase's shape and symmetry, so with dopants or vacancies an untried one can lie lower. The other methods keep the main one's orientations, which needn't be their lowest, as the functionals differ in how far they favour a denser one. A phase that wasn't found may last in an orientation that fits less well. Two cells' levels are lined up by the mean electrostatic potential at their O atoms. There is no vibrational, surface or interface energy.", "known_errors": ["The checks against measurements give mean differences, for r²SCAN+rVV10 unless another method is named. Our marks were set beforehand. A value's is in brackets, and changes between compositions or stresses have to be within 50% of their size, with 80% going the right way.", "The polar phase's lattice constants, against measured ones of HfO2 with Ce, Y or Zr and of ZrO2: 0.6% off on 16 values (mark 1%). This met our marks.", "The HSE06 gap, against a film of Hf0.5Zr0.5O2: 6% too high on 1 value (mark 10%). This met our marks.", "The tetragonal phase's energy over the monoclinic's at 0 K, against the heats of that change in hot HfO2 and ZrO2: 28% too high on 2 values (mark 30%); the change is 98% off. This missed our marks.", "Whether the dopants with which one lab found a high remanent polarisation (Y, La, Sr, Ba, Nd, Sm and Er) favour polar over monoclinic HfO2, at 6.25%, more than those with a low one (Al, Ga, In, Mg, Co and Ni): 42 of 42 pairs go the right way. This met our marks. The order within either group wasn't tested.", "Which way HfO2's phases move with more Y, Sr, Ba, Mg or Ce, against experiment: 5 of 6 go the right way. This met our marks. The wrong one is Mg's.", "Other dopants weren't checked, nor the effects of vacancies or strain.", "VASP's r²SCAN+rVV10 differs by 6% on 23 energies (of 36 meV per formula unit on average).", "In undoped crystals, on 33 energies (of 47 meV per formula unit on average), the differences from the RPA are 6% for r²SCAN+rVV10, 33% for r²SCAN, 13% for PBEsol, 35% for LDA and 50% for HSE06.", "A doped cell's stress-free phases are searched twice, the second time harder. So a lower form may remain.", "Another quasi-random arrangement of the dopants changed 84 energies between phases by 24% on average, and 28 meV per formula unit at most."], "doubts": ["Some of these results are doubtful; see the notes after them."], "energy_over_the_polar_phase_meV_per_formula_unit": {"monoclinic (P2₁/c)": {"r²SCAN+rVV10": -16.6, "r²SCAN": -30.3, "PBEsol": -31.1, "LDA": -19.5, "HSE06": -37.0, "methods_agree_on_the_sign": "yes"}, "antipolar orthorhombic (Pbca)": {"r²SCAN+rVV10": -22.0, "r²SCAN": -19.7, "PBEsol": -18.9, "LDA": -19.9, "HSE06": -18.6, "methods_agree_on_the_sign": "yes"}, "tetragonal (P4₂/nmc)": {"methods_agree_on_the_sign": "yes"}, "best-oriented polar": {"r²SCAN+rVV10": 0.0, "r²SCAN": 0.0, "PBEsol": 0.0, "LDA": 0.0, "HSE06": 0.0, "methods_agree_on_the_sign": "too close to tell"}}, "lowest_of_these": {"r²SCAN+rVV10": "antipolar", "r²SCAN": "monoclinic", "PBEsol": "monoclinic", "LDA": "antipolar or monoclinic (within 2 meV)", "HSE06": "monoclinic"}, "changes": {"from": "Hf0.5Zr0.5O2 with Ba on 3.12% of the cation sites and compensating vacancies on 1.56% of the O sites, as a (001) film at 0% biaxial strain", "the monoclinic (P2₁/c) phase's energy over that of the polar phase in the film's named orientation, in meV per formula unit": {"r²SCAN+rVV10": 2.8, "r²SCAN": 1.9, "PBEsol": 3.2, "LDA": 4.0, "HSE06": 2.4, "methods_agree_on_the_sign": "too close to tell"}, "the antipolar orthorhombic (Pbca) phase's energy over that of the polar phase in the film's named orientation, in meV per formula unit": {"r²SCAN+rVV10": -5.9, "r²SCAN": -6.3, "PBEsol": -5.5, "LDA": -5.4, "HSE06": -6.3, "methods_agree_on_the_sign": "yes"}, "the tetragonal (P4₂/nmc) phase's energy over that of the polar phase in the film's named orientation, in meV per formula unit": {"r²SCAN+rVV10": -6.7, "r²SCAN": -4.9, "PBEsol": -6.6, "LDA": -10.2, "HSE06": -5.8, "methods_agree_on_the_sign": "yes", "note": "In the other case the tetragonal cell has lost many of its eighth bonds."}, "the best-oriented polar phase's energy over that of the polar phase in the film's named orientation, in meV per formula unit": {"r²SCAN+rVV10": 0.0, "r²SCAN": 0.0, "PBEsol": 0.0, "LDA": 0.0, "HSE06": 0.0, "methods_agree_on_the_sign": "too close to tell"}, "the polar phase's gap, in eV": {"r²SCAN+rVV10": 0.05, "r²SCAN": 0.05, "PBEsol": 0.05, "LDA": 0.04, "HSE06": 0.05, "methods_agree_on_the_sign": "yes"}, "the polar phase's last filled and first empty levels, in eV": {"HSE06": [0.03, 0.08]}}, "phases": {"polar orthorhombic (Pca2₁)": {"search": "PET-MAD relaxed 17 starts, of which 17 kept this phase, and r²SCAN+rVV10 refined 1.", "r²SCAN+rVV10": {"a_b_c_A": [5.219, 4.992, 5.123], "angles_deg": [90.0, 90.3, 90.0], "volume_per_cation_site_A3": 33.37, "by_element": {"Ba": {"coordination": 7.0, "bond_A": 2.588, "bader_charge_e": 1.52}, "Hf": {"coordination": 6.7, "bond_A": 2.122, "bader_charge_e": 2.72}, "Zr": {"coordination": 6.6, "bond_A": 2.136, "bader_charge_e": 2.68}, "O": {"coordination": 3.3, "bond_A": 2.129, "bader_charge_e": -1.35}}, "mean_anion_shifts_from_fluorite_A": {"tetragonal_along_a": 0.346, "polar_along_c": 0.299, "antipolar_along_c": 0.296}, "mean_stress_in_the_plane_GPa": -4.5, "rms_shift_from_the_pure_phase_A": 0.14}, "r²SCAN": {"a_b_c_A": [5.235, 5.004, 5.138], "angles_deg": [90.0, 90.2, 90.0]}, "PBEsol": {"a_b_c_A": [5.21, 4.987, 5.118], "angles_deg": [90.0, 90.3, 90.0]}, "LDA": {"a_b_c_A": [5.165, 4.949, 5.076], "angles_deg": [90.0, 90.3, 90.0]}, "gap_eV": {"r²SCAN+rVV10": 4.37, "r²SCAN": 4.38, "PBEsol": 3.84, "LDA": 3.84, "HSE06": 5.46}, "lowest_sites_found": [{"what": "anion vacancy", "bonded_sites": ["Ba", "Hf", "Zr"], "nearest_dopant_A": 2.0}]}, "monoclinic (P2₁/c)": {"search": "PET-MAD relaxed 18 starts, of which 18 kept this phase, and r²SCAN+rVV10 refined 2.", "r²SCAN+rVV10": {"a_b_c_A": [5.219, 4.992, 5.311], "angles_deg": [98.0, 90.1, 90.0], "volume_per_cation_site_A3": 34.26, "by_element": {"Ba": {"coordination": 5.8, "bond_A": 2.545, "bader_charge_e": 1.53}, "Hf": {"coordination": 6.6, "bond_A": 2.116, "bader_charge_e": 2.71}, "Zr": {"coordination": 6.6, "bond_A": 2.13, "bader_charge_e": 2.67}, "O": {"coordination": 3.3, "bond_A": 2.123, "bader_charge_e": -1.35}}, "mean_stress_in_the_plane_GPa": -4.8}, "r²SCAN": {"a_b_c_A": [5.235, 5.004, 5.342], "angles_deg": [98.2, 90.1, 90.0]}, "PBEsol": {"a_b_c_A": [5.21, 4.987, 5.322], "angles_deg": [98.3, 90.1, 90.0]}, "LDA": {"a_b_c_A": [5.165, 4.949, 5.27], "angles_deg": [98.3, 90.1, 90.0]}, "gap_eV": {"r²SCAN+rVV10": 4.31, "r²SCAN": 4.3, "PBEsol": 3.74, "LDA": 3.73, "HSE06": 5.4}, "last_filled_and_first_empty_levels'_shifts_from_the_polar_phase_eV": {"HSE06": [0.0, -0.06]}, "lowest_sites_found": [{"what": "anion vacancy", "bonded_sites": ["Ba", "Hf", "Zr"], "nearest_dopant_A": 2.0}]}, "antipolar orthorhombic (Pbca)": {"search": "PET-MAD relaxed 19 starts, of which 19 kept this phase, and r²SCAN+rVV10 refined 2.", "r²SCAN+rVV10": {"a_b_c_A": [5.219, 4.992, 5.122], "angles_deg": [89.7, 89.8, 90.0], "volume_per_cation_site_A3": 33.36, "by_element": {"Ba": {"coordination": 7.2, "bond_A": 2.609, "bader_charge_e": 1.53}, "Hf": {"coordination": 6.7, "bond_A": 2.123, "bader_charge_e": 2.72}, "Zr": {"coordination": 6.7, "bond_A": 2.141, "bader_charge_e": 2.68}, "O": {"coordination": 3.3, "bond_A": 2.131, "bader_charge_e": -1.35}}, "mean_stress_in_the_plane_GPa": -3.0}, "r²SCAN": {"a_b_c_A": [5.235, 5.004, 5.137], "angles_deg": [89.7, 89.9, 90.0]}, "PBEsol": {"a_b_c_A": [5.21, 4.987, 5.116], "angles_deg": [89.7, 89.8, 90.0]}, "LDA": {"a_b_c_A": [5.165, 4.949, 5.073], "angles_deg": [89.7, 89.8, 90.0]}, "gap_eV": {"r²SCAN+rVV10": 4.44, "r²SCAN": 4.45, "PBEsol": 3.9, "LDA": 3.88, "HSE06": 5.56}, "last_filled_and_first_empty_levels'_shifts_from_the_polar_phase_eV": {"HSE06": [-0.1, 0.0]}, "lowest_sites_found": [{"what": "anion vacancy", "bonded_sites": ["Ba", "Hf", "Hf"], "nearest_dopant_A": 2.0}]}, "tetragonal (P4₂/nmc)": {"search": "PET-MAD relaxed 19 starts, of which 19 kept this phase, and r²SCAN+rVV10 refined 2.", "r²SCAN+rVV10": {"a_b_c_A": [5.219, 4.992, 5.152], "angles_deg": [89.5, 90.5, 90.0], "volume_per_cation_site_A3": 33.56, "by_element": {"Ba": {"coordination": 8.5, "bond_A": 2.624, "bader_charge_e": 1.55}, "Hf": {"coordination": 6.5, "bond_A": 2.121, "bader_charge_e": 2.72}, "Zr": {"coordination": 6.8, "bond_A": 2.155, "bader_charge_e": 2.69}, "O": {"coordination": 3.3, "bond_A": 2.142, "bader_charge_e": -1.36}}, "mean_stress_in_the_plane_GPa": -2.3, "rms_shift_from_the_pure_phase_A": 0.35, "share_of_Hf_and_Zr_with_eight_bonds_of_those_that_vacancies_allow": 0.52}, "r²SCAN": {"a_b_c_A": [5.235, 5.004, 5.17], "angles_deg": [89.3, 90.4, 90.0]}, "PBEsol": {"a_b_c_A": [5.21, 4.987, 5.142], "angles_deg": [89.4, 90.5, 90.0]}, "LDA": {"a_b_c_A": [5.165, 4.949, 5.094], "angles_deg": [89.6, 90.6, 90.0]}, "gap_eV": {"r²SCAN+rVV10": 4.4, "r²SCAN": 4.39, "PBEsol": 3.88, "LDA": 3.88, "HSE06": 5.55}, "last_filled_and_first_empty_levels'_shifts_from_the_polar_phase_eV": {"HSE06": [-0.05, 0.04]}, "lowest_sites_found": [{"what": "anion vacancy", "bonded_sites": ["Ba", "Hf", "Hf", "Hf"], "nearest_dopant_A": 2.4}]}, "best-oriented polar": {"search": "PET-MAD relaxed 20 starts, of which 20 kept this phase, and r²SCAN+rVV10 refined 3.", "r²SCAN+rVV10": {"a_b_c_A": [5.219, 4.992, 5.123], "angles_deg": [90.0, 90.3, 90.0], "volume_per_cation_site_A3": 33.37, "by_element": {"Ba": {"coordination": 7.0, "bond_A": 2.588, "bader_charge_e": 1.52}, "Hf": {"coordination": 6.7, "bond_A": 2.122, "bader_charge_e": 2.72}, "Zr": {"coordination": 6.6, "bond_A": 2.136, "bader_charge_e": 2.68}, "O": {"coordination": 3.3, "bond_A": 2.129, "bader_charge_e": -1.35}}, "mean_stress_in_the_plane_GPa": -4.5}, "r²SCAN": {"a_b_c_A": [5.235, 5.004, 5.138], "angles_deg": [90.0, 90.2, 90.0]}, "PBEsol": {"a_b_c_A": [5.21, 4.987, 5.118], "angles_deg": [90.0, 90.3, 90.0]}, "LDA": {"a_b_c_A": [5.165, 4.949, 5.076], "angles_deg": [90.0, 90.3, 90.0]}, "gap_eV": {"r²SCAN+rVV10": 4.37, "r²SCAN": 4.38, "PBEsol": 3.84, "LDA": 3.84, "HSE06": 5.46}, "last_filled_and_first_empty_levels'_shifts_from_the_polar_phase_eV": {"HSE06": [0.0, 0.0]}}, "non-polar orthorhombic (Pbcn)": {"not_found": "It wasn't found without stress, so it wasn't tried as a film."}}, "r²SCAN+rVV10_structure_of_the_polar_phase": {"cell_A": [[10.439, 0.0, 0.0], [0.0, 9.984, 0.0], [-0.045, -0.008, 10.246]], "fractional_positions": {"Ba": "0.9921 0.9645 0.9903", "Hf": "0.0202 0.0118 0.4975; 0.9857 0.2428 0.7489; 0.0191 0.5057 0.4982; 0.9838 0.7392 0.2615; 0.2677 0.2422 0.4993; 0.2722 0.7438 0.5021; 0.4822 0.2431 0.2495; 0.4847 0.2426 0.7504; 0.5117 0.5061 0.0018; 0.5180 0.5095 0.5025; 0.4826 0.7427 0.2534; 0.7357 0.0157 0.7457; 0.7662 0.2451 0.9999; 0.7703 0.2417 0.4987; 0.7463 0.7366 0.0135", "Zr": "0.9874 0.2400 0.2453; 0.0152 0.5187 0.0011; 0.9898 0.7355 0.7296; 0.2335 0.0123 0.2526; 0.2369 0.0136 0.7483; 0.2603 0.2386 0.9982; 0.2346 0.5119 0.2492; 0.2363 0.5084 0.7518; 0.2729 0.7437 0.9999; 0.5173 0.0134 0.0003; 0.5185 0.0135 0.4988; 0.4878 0.7429 0.7506; 0.7359 0.0159 0.2472; 0.7340 0.5063 0.2547; 0.7371 0.5079 0.7551; 0.7641 0.7444 0.5038", "O": "0.1342 0.1476 0.1286; 0.1213 0.1509 0.3769; 0.1313 0.1491 0.6208; 0.1256 0.1601 0.8663; 0.0653 0.4180 0.1802; 0.1852 0.4121 0.4316; 0.0671 0.4149 0.6800; 0.1851 0.4211 0.9366; 0.1288 0.6594 0.1259; 0.1207 0.6468 0.3779; 0.1366 0.6459 0.6215; 0.1143 0.6572 0.8736; 0.0662 0.9137 0.2293; 0.1934 0.9192 0.4523; 0.0629 0.9171 0.6936; 0.2105 0.9105 0.9249; 0.3841 0.1066 0.1232; 0.3707 0.1081 0.3750; 0.3850 0.1089 0.6240; 0.3724 0.1064 0.8732; 0.3162 0.3413 0.1839; 0.4354 0.3417 0.4324; 0.3173 0.3412 0.6804; 0.4323 0.3410 0.9286; 0.3829 0.6047 0.1273; 0.3699 0.6067 0.3765; 0.3855 0.6055 0.6253; 0.3691 0.6064 0.8756; 0.3197 0.8417 0.1837; 0.4381 0.8416 0.4310; 0.3206 0.8394 0.6821; 0.4522 0.8359 0.9363; 0.6293 0.1511 0.1235; 0.6208 0.1496 0.3730; 0.6338 0.1512 0.6236; 0.6166 0.1460 0.8742; 0.5651 0.4106 0.1813; 0.6839 0.4115 0.4335; 0.5685 0.4141 0.6852; 0.6833 0.4162 0.9350; 0.6257 0.6435 0.1328; 0.6168 0.6480 0.3801; 0.6361 0.6458 0.6310; 0.6155 0.6434 0.8811; 0.5734 0.9078 0.1785; 0.6882 0.9148 0.4315; 0.5695 0.9142 0.6815; 0.7102 0.9154 0.9321; 0.8719 0.1172 0.1284; 0.8729 0.1039 0.3752; 0.8842 0.1053 0.6214; 0.8573 0.1282 0.8627; 0.8189 0.3474 0.1771; 0.9336 0.3415 0.4275; 0.8170 0.3435 0.6742; 0.9276 0.3599 0.9196; 0.8767 0.6093 0.1260; 0.8680 0.6063 0.3779; 0.8832 0.5996 0.6244; 0.8703 0.6483 0.8806; 0.8250 0.8454 0.1744; 0.9389 0.8327 0.4489; 0.8195 0.8425 0.6869"}}, "notes_on_the_results": {"doubts": ["The cell that is listed as tetragonal is so only on average. It has distorted with the cell's own period, and only 52% of the Hf and Zr that could have eight bonds keep them. An undistorted tetragonal phase would lie higher."]}, "run_times": ["one phase's search with PET-MAD, and its r²SCAN+rVV10 relaxations in our DFT code, 5 runs (95 atoms): 437 to 1,236 s each on 4 vCPUs (AMD EPYC).", "one phase's search with PET-MAD, and its r²SCAN+rVV10 relaxations in our DFT code, 5 runs (95 atoms): 582 to 2,456 s each on 8 vCPUs (AMD EPYC).", "tighter r²SCAN+rVV10 relaxations of the phases in our DFT code, 6 runs (95 atoms): 66 to 114 s each on 8 vCPUs (AMD EPYC 9755, Intel Xeon, Intel Xeon 6975P-C).", "one phase's r²SCAN+rVV10 relaxations in our DFT code as a clamped film, with starts and steps from PET-MAD, 5 runs (95 atoms): 135 to 540 s each on 8 vCPUs (AMD EPYC, AMD EPYC 9755, Intel Xeon Platinum 8488C).", "r²SCAN+rVV10 single points in our DFT code, with a search for lower electronic states and Bader charges (95 atoms): 1,948 s on 8 vCPUs (AMD EPYC 9755).", "the phases, bands and saddle relaxed again in r²SCAN, in our DFT code, with steps from PET-MAD (95 atoms): 2,372 s on 8 vCPUs (Intel Xeon 6975P-C).", "tighter r²SCAN relaxations of the phases in our DFT code (95 atoms): 417 s on 8 vCPUs (AMD EPYC 9755).", "r²SCAN single points in our DFT code, with a search for lower electronic states (95 atoms): 946 s on 8 vCPUs (AMD EPYC 9755).", "the phases, bands and saddle relaxed again in PBEsol, in our DFT code, with steps from PET-MAD (95 atoms): 1,370 s on 8 vCPUs (AMD EPYC 9755).", "tighter PBEsol relaxations of the phases in our DFT code (95 atoms): 186 s on 8 vCPUs (AMD EPYC 9755).", "PBEsol single points in our DFT code, with a search for lower electronic states (95 atoms): 188 s on 8 vCPUs (AMD EPYC 9755).", "the phases, bands and saddle relaxed again in LDA, in our DFT code, with steps from PET-MAD (95 atoms): 1,255 s on 8 vCPUs (AMD EPYC 9755).", "tighter LDA relaxations of the phases in our DFT code (95 atoms): 231 s on 8 vCPUs (AMD EPYC 9755).", "LDA single points in our DFT code, with a search for lower electronic states (95 atoms): 210 s on 8 vCPUs (AMD EPYC 9755).", "HSE06 single points in our DFT code, with a search for lower electronic states (95 atoms): 72 s on one H100."]}